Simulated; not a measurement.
{"film": "amorphous InGaZnO₄ (cooled at 270 K/ps)", "defect": "one added H", "method": "Plane-wave PAW DFT in VASP 6.6.1, with the potentials In_d, Ga_d_GW, Zn, O and H, at 450 eV, in a periodic amorphous cell of about 72 metal atoms, made self-consistent at the one k-point (¼, ¼, ¼). Each run begins with a rough one in PBEsol, which in a charged cell gives a BRMIX warning, as it starts from neutral atoms. Every run is a single point at a structure that r²SCAN relaxed in our DFT code, in a cell that a learned potential had quenched. A defect's structure is a minimum from a search about one site. It needn't be the lowest there, nor its charge the stable one. The cell has one defect for about 100 O, and a uniform background cancels any charge. Its O are matched to the perfect film's by the least movement, which also names any vacant site, and a distance from the defect is from the nearest of that site and its H. r²SCAN and LAK are meta-GGAs, and HSE06 is a screened hybrid. A shift is a core electron's binding energy, as XPS sees it, less its element's mean in the perfect cell. An initial-state shift has no hole, and is that of the depth of r²SCAN's 1s level, for the metals too. A shift with the hole comes from the cost in total energy of taking an electron from one atom's O 1s, In 3d, Ga 2p or Zn 2p shell and out of the cell, while the valence electrons relax, without spin, and the atoms and the other core electrons are held. That cost less the 1s level's depth is set against its mean over eight O, or two atoms of that metal, drawn at random from the perfect cell, and the difference is added to the initial-state shift. A defect's cell is aligned with the perfect one on the levels of the half of the atoms that lie furthest from the defect. The atoms described are any hydroxyl's O, the nearest metal to any H on metal and, where electrons are trapped, the nearby metal or pair of metals whose spheres gain most s electrons in r²SCAN. Beside an H, those must also match the metals that hold the electrons in our DFT code. If that leaves no O or no metal, the most changed one is added, which is that within 4 Å whose 1s level the defect moves most, up or down. In, Ga and Zn count as bonded to O within 2.65, 2.35 and 2.5 Å, and to H within 2.45, 2.2 and 2.25, and H to O within 1.3.", "film's_making": "The film is modelled by 8 cubic, periodic and stoichiometric cells of 168 atoms, with no surface and no hydrogen of their own. A learned potential cooled each from a melt, at 270 K/ps from 1,900 to 700 K, at no pressure. r²SCAN relaxed the cells to zero pressure, though a cube keeps a shear stress of about 1 GPa, and aged them: it put a vacancy (neutral, and +2) or a proton at each O, or a hydride beside each metal atom, relaxed, undid that and relaxed again, and kept any form that was over 0.04 eV lower with no O–O or metal–metal bond. A wider search can still find lower ones. A sputtered or ALD film isn't made so, and its structure may differ.", "known_errors": "An initial-state shift can have the wrong sign beside a defect: in our first 450 or so defects, r²SCAN's hole added 0.4 to 1.0 eV at a hydroxyl, and took 0.3 to 1.0 eV from a metal with trapped electrons, 0.2 ± 0.1 from a hydride's metal and 0.1 ± 0.2 from an O beside a vacancy. Beside a charged defect that was alone, with no free carriers, the shifts would be roughly 0.2 eV higher for each positive charge and lower for each negative one, which can be 100% of them, and that isn't added. The few drawn atoms leave the zero of the shifts with a hole unsure by about 0.04 eV, or 8% of a shift of 0.5 eV. In five defects' cells, a cutoff of 600 eV or four k-points moved r²SCAN's shifts by at most 0.01 eV, or 2% of their mean size. Between gases, such shifts were within about 5% of those of PySCF with all electrons, though each metal had only two or three gases. No larger cell was tried, and no second code has repeated a film.", "lab_check": "Against hydroxyls' measured O 1s shifts in eight crystalline hydroxides and oxyhydroxides, r²SCAN's were 14% (0.16 eV) off on average, mostly too small, which passes our bar of 25%. LAK's and HSE06's were 12% off. In amorphous InGaZnO₄, ZnGa₂O₄ and ZnAl₂O₄, seven separations of O 1s from a metal's line, less the same in that metal's own oxide, were 92% (0.23 eV) off in r²SCAN, which misses that bar, though the sources themselves scatter by 0.1 to 0.3 eV. The shifts of metal–metal bonds in GaSe and InSe had the right sign and were 33% too small, but are too few for a test. No shift at a vacancy or a hydride was checked.", "series": "XPS shifts: added H atoms in amorphous InGaZnO₄ (cooled at 270 K/ps)", "cell": {"name": "cell 1, site 158", "atoms_with_no_defect": "In24 Ga24 Zn24 O96", "side_Å": 13.06, "film's_density_g/cm³": 5.75}, "charge": "+1", "hydrogen_is": "a hydroxyl", "atoms_within_4_Å_of_the_defect_or_described_below,_by_their_numbers_in_this_cell,_xyz_in_Å": "H 168: 0.00 0.00 0.00; O 158: 0.34 0.48 0.78; O 136: -1.56 -0.40 -1.16; Zn 58: -0.58 2.22 0.41; In 3: -0.31 -0.83 2.37; O 93: 0.53 -2.33 1.16; O 151: -0.49 2.26 -1.56; Zn 67: 2.14 -1.83 0.26; In 7: -0.42 -1.66 -2.34; Zn 61: -2.89 -1.00 0.23; Ga 43: -1.89 1.13 -2.15; O 121: 1.47 -2.22 -1.59; O 86: 0.93 0.00 -3.11; In 12: 2.56 1.84 0.82; O 97: 3.21 -0.15 0.73; O 114: -2.34 -1.09 2.08; O 84: 0.89 3.01 1.49; O 102: -2.34 2.66 0.88; In 4: 1.33 2.05 -2.77; O 123: -1.04 -3.45 -1.17; Ga 31: -0.44 -3.78 0.56; O 105: 2.83 2.29 -1.28; O 159: -0.48 0.99 3.73", "atoms": [{"line": "O 1s of atom 158", "is": "a hydroxyl's O", "neighbours_(and_how_many_O_each_metal_has)": "Zn at 2.00 Å (4 O), In at 2.16 Å (5 O), In at 2.60 Å (6 O); H at 0.977 Å", "from_the_defect_Å": 0.98, "in_the_perfect_film": "Zn at 1.92 Å (4 O), In at 2.07 Å (5 O), In at 2.20 Å (6 O)", "moved_from_there_Å": 0.34, "initial-state_shift_in_r²SCAN_eV": 0.97, "of_which_the_change_from_the_perfect_film_eV": 1.39, "shift_with_the_hole_eV": {"r²SCAN": 1.55, "LAK": 1.7, "HSE06": 1.58}}, {"line": "In 3d of atom 12", "is": "the most changed metal within 4 Å", "neighbours": "O at 2.05, 2.10, 2.14, 2.16, 2.41 and 2.60 Å; nearest metal Zn at 2.91 Å", "from_the_defect_Å": 3.26, "in_the_perfect_film": "O at 2.09, 2.13, 2.20, 2.20, 2.20 and 2.45 Å; nearest metal Zn at 2.92 Å", "moved_from_there_Å": 0.13, "initial-state_shift_in_r²SCAN_eV": 0.25, "of_which_the_change_from_the_perfect_film_eV": 0.41, "shift_with_the_hole_eV": {"r²SCAN": 0.21, "LAK": 0.23, "HSE06": 0.24}}], "other_atoms_within_4_Å": {"columns": "the atom (and its neighbours), its distance from the defect in Å, its initial-state shift in r²SCAN, and the change in that from the perfect film, in eV", "rows": ["O 136 (InGaZn) 1.98 0.45 0.29", "Zn 58 (4 O) 2.33 -0.02 0.11", "In 3 (5 O) 2.53 0.04 0.35", "O 93 (InGaZn) 2.66 -0.05 0.26", "O 151 (InGaZn2) 2.79 0.26 0.10", "Zn 67 (4 O) 2.83 0.29 0.20", "In 7 (5 O) 2.90 0.30 0.13", "Zn 61 (4 O) 3.07 0.18 0.15", "Ga 43 (4 O) 3.08 -0.07 0.12", "O 121 (InGaZn2) 3.10 0.19 0.03", "O 86 (In2Zn2) 3.24 0.26 0.02", "O 97 (InZn3) 3.30 0.26 0.30", "O 114 (In2Zn) 3.32 -0.03 0.10", "O 84 (InGaZn2) 3.48 0.65 0.49", "O 102 (GaZn2) 3.65 -0.09 0.01", "In 4 (5 O) 3.69 0.22 0.07", "O 123 (InGa2) 3.79 0.24 0.00", "Ga 31 (4 O) 3.85 -0.14 0.07", "O 105 (In2GaZn) 3.86 0.48 0.13", "O 159 (InGaZn2) 3.89 0.80 0.21"]}, "initial-state_shifts_in_r²SCAN_of_the_cell's_95_O_other_than_a_hydroxyl's": {"mean_change_from_the_perfect_film_of_the_12_within_4_Å_eV": 0.16, "greatest_eV": {"here": 0.84, "at_the_same_sites_in_the_perfect_film": 0.82}, "number_over_+0.8_eV": {"here": 2, "at_the_same_sites_in_the_perfect_film": 1}}, "rough_addition_to_the_shifts_beside_the_defect_if_it_were_alone,_with_no_background_or_free_carriers,_as_a_point_charge_in_the_film's_calculated_static_permittivity_eV": 0.21, "mean_seconds_for_one_hole_on_16_vCPUs,_with_the_last_two_starting_from_r²SCAN's_orbitals": {"the start in PBEsol": 268, "r²SCAN": 479, "LAK": 536, "HSE06": 2832}, "run_times": ["r²SCAN ground state, with core levels and field gradients, in VASP, 2 runs (168 to 169 atoms): 793 to 1,062 s each on 16 vCPUs (AMD EPYC).", "single points with a core hole in r²SCAN, then LAK, then HSE06, in VASP, 2 runs (169 atoms): 3,538 to 4,697 s each on 16 vCPUs (AMD EPYC, Intel Xeon).", "LAK ground state, with core levels and field gradients, in VASP (169 atoms): 595 s on 16 vCPUs (Intel Xeon).", "HSE06 ground state, with core levels and field gradients, in VASP (169 atoms): 3,294 s on 16 vCPUs (AMD EPYC)."]}